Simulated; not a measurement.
{"formula": "ZnInVF6", "space_group": "C2", "property": "a calculation that gave no result", "of": {"calculation": "piezoelectricity"}, "method": {"name": "piezoelectricity, for the crystal as relaxed in r²SCAN+U (U = 1 eV on V)", "program": "dft"}, "notes": ["Perturbation theory here doesn't take r²SCAN+U with spin. So this calculation moves atoms for the vibrations and the Born charges, and takes the electronic permittivity from HSE06, or failing that from PBEsol. It also repeats the whole in PBEsol, for comparison.", "The remaining notes are on the crystal's structure and ground state.", "In our tests on five chlorides and bromides, the gap in r²SCAN with a U was up to 1.5 eV too narrow. We have tested no fluoride, whose gap may be several eV too narrow.", "r²SCAN+U can choose the wrong magnetic order, or give one to a crystal that really has none.", "With a U, an order of the d orbitals can distort a crystal far more than it really does."], "caution": "The crystal's structure or ground state is in some doubt; see the notes after the results.", "structure": {"cell": {"a": 5.393, "b": 9.181, "c": 5.9, "beta": 90.64}, "sites": [["Zn", "2a", 0, 0, 0], ["In", "2b", 0, 0.6768, 0.5], ["V", "2a", 0, 0.3373, 0], ["F", "4c", 0.1194, 0.1741, 0.1834], ["F", "4c", 0.182, 0.4732, 0.1853], ["F", "4c", 0.1958, 0.8531, 0.184]], "relaxed_in": "r²SCAN+U (U = 1 eV on V)", "starting_structure": "a calculated one from the Alexandria database"}, "ground_state": {"method": "r²SCAN+U", "program": "dft", "energy_above_hull_meV_per_atom": 49, "magnetic_order": "ferromagnetic", "kind_of_order_is_decided_in_this_method": false}, "notes_on_the_results": {"notes": ["Under a small strain the magnetic atoms' orbitals changed their filling, so the response couldn't be followed.", "The remaining notes are on the crystal's structure and ground state.", "The crystal's relaxation began in space group P312 with 9 atoms in the primitive cell, and didn't keep that symmetry.", "The magnetic order is undecided, since the lowest states are too close to rank with confidence.", "The gap depends on the order: in r²SCAN+U and on the same k-points, another state, with opposed spins and no net moment, has a gap that is 0.13 eV wider."]}, "run_times": {"this_calculation": ["r²SCAN+U finite-difference Γ-point phonons with their ground state (9 atoms, 90 k-points, spin-polarised): 10 min on 16 vCPUs (Intel Xeon).", "r²SCAN+U single point with Berry-phase polarisation, 7 runs (9 atoms, 180 k-points, spin-polarised): 77 to 93 s each on 4 vCPUs (Intel Xeon), summing to 9.5 min.", "r²SCAN+U single point with Berry-phase polarisation, 33 runs (9 atoms, spin-polarised): from 14 s (180 k-points) to 58 s (294 k-points) on 16 vCPUs, summing to 17 min.", "HSE06 single point (9 atoms, 32 k-points, spin-polarised): 2.7 min on 16 vCPUs (Intel Xeon).", "HSE06 DFPT permittivity and Born charges with their ground state (9 atoms, 32 k-points, further k-points of its own for the field's response, spin-polarised): 4.5 min on 16 vCPUs (Intel Xeon).", "Together these used 9.9 vCPU-hours."]}}